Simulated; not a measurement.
{"reaction": "Y(hmds)3 → Y(hmds)2 + hmds", "what": "Loss of hmds from tris(bis(trimethylsilyl)amido)yttrium as a radical, in the gas", "ligands": {"hmds": "bis(trimethylsilyl)amido"}, "about": "Each species is calculated as one uncharged molecule in vacuum, in its lowest form found, whatever its form in a real solid, liquid or vapour. Molecules are chosen to fill series, and some have never been made.", "series": ["Loss of hmds from M(hmds)3 as a radical, in the gas", "Loss of X from YX3 as a radical, in the gas", "Loss of hmds from Y(hmds)Z2 as a radical, in the gas"], "method": {"program": "The DFT code, in Gaussian basis sets, with all electrons and scalar relativity (X2C).", "structures": "Shapes, conformers and spins were searched with the learned potential OrbMol-v2. The lowest few of each spin were then relaxed in PBE0-D3(BJ), which also gave the harmonic vibrations. That used x2c-TZVPPall on C and H, and the energies' basis on other atoms.", "energies": "Single points on those structures, each with a search for lower electronic states, in x2c-TZVPPall (quadruple zeta from K on) with added diffuse functions, and with no counterpoise correction. Open shells are unrestricted, and so is a singlet where that lowers it. Each species has the spin that is lowest in ωB97M-V, which is the main method. ωB97M(2) is a double hybrid. Its second-order term can fail badly for a partly filled d shell, above all in the first row.", "thermal_terms": "An ideal gas at 1 bar, of rigid rotors with PBE0-D3(BJ)'s unscaled harmonic vibrations. The entropy of modes under about 100 cm⁻¹ is damped by Grimme's formula. Only one conformer counts, so entropies and free energies of floppy molecules are rough. All the methods share these terms, and the spin–orbit shift.", "charges_and_bond_orders": "Intrinsic charges and spin populations come from the DFT code's own form of intrinsic atomic orbitals, and bond orders are Wiberg–Mayer indices in similar orbitals.", "spin_orbit_coupling": "Its shift is that of self-consistent two-component PBE0, in a triple-zeta basis with spin–orbit core potentials on heavy atoms. A light degenerate radical has its first-order lowering instead, and a free F, Cl or Br atom has its hydride's shift plus that lowering (an atom's from the DFT code's built-in PBE atom)."}, "check_against_measurements": "This reaction counts as unchecked, as the check had too few cases like it. On 30 measured transition metals' bond enthalpies (nearly all to F, Cl or methyl, and none of them to Zr or Hf), ωB97M-V is off by a mean of 18 kJ/mol (4.8%), and passes the marks that were set beforehand.", "check_of_the_search": "Of 139 random reactions that were searched again, with 2.5 times the effort and other random starts, 0 of 263 species and 2 of 32 saddles came out over 4 kJ/mol lower. The largest fall in a barrier was 41 kJ/mol (13%). The reaction enthalpies moved by a mean of 0.1 kJ/mol (0.04%). That leaves out 1 whose repeat hadn't ended.", "doubts": ["Some of these results are doubtful; see the notes after them."], "products_less_reactants": {"enthalpy_at_298_K_kJ_per_mol": {"ωB97M-V": 514.7, "PBE0-D3(BJ)": 493.0, "r²SCAN-D4": 465.6, "ωB97M(2)": 502.8}, "agreement": "The 4 values agree on its sign. They span 49 kJ/mol, or 10% of ωB97M-V's.", "its_parts_kJ_per_mol": {"ωB97M-V electronic energy": 523.8, "spin–orbit shift": 0.0, "PBE0-D3(BJ) zero-point energy": -10.5, "heating to 298 K": 1.4}, "PBE0-D3(BJ)_entropy_at_298_K_J_per_mol_K": 257, "ωB97M-V_Gibbs_energy_at_1_bar_kJ_per_mol": {"298 K": 438, "500 K": 385, "700 K": 333}, "D3(BJ)_dispersion's_part_of_PBE0's_value_kJ_per_mol": 79.7}, "the_broken_bond_in_PBE0-D3(BJ)": {"ligand": "hmds", "distances_Å": {"Y–N": 2.198}, "bond_order": 0.75, "relaxed_force_constant_N_per_m": 177, "ligand's_intrinsic_charge_e": -0.42, "ligand's_Bader_charge_e": -0.71, "electronic_energy_to_part_the_unrelaxed_fragments_kJ_per_mol": 528, "their_relaxation_afterwards_kJ_per_mol": {"the rest": -8, "the ligand": -19}}, "ceilings_on_the_rate": {"method": "A rough ceiling, as no path was searched: the equilibrium constant, times the rate at which the two products would rejoin if every collision of hard spheres 5 Å across did so, and at most kT/h. A barrier to rejoining, a change of spin or the need to line up makes the real rate lower, perhaps by powers of ten. It's the forward rate alone, in the high-pressure limit, so a small molecule at a reactor's pressure can be far slower, and a surface far faster. The rates aren't checked against measurements, and an error of 10 kJ/mol changes one 8-fold at 300 °C. The methods share their entropies, whose error can be tenfold too, and isn't in the spread.", "200 °C": {"log10_of_the_rate_per_s": {"ωB97M-V": -33.8, "PBE0-D3(BJ)": -31.4, "r²SCAN-D4": -28.3, "ωB97M(2)": -32.4}, "spread_across_methods_in_powers_of_ten": 5.4, "in_ωB97M-V": {"set_by": "the products' parting", "ΔH_kJ_per_mol": 513, "log10_of_the_prefactor_of_exp(−ΔH/RT)_per_s": 22.8}}, "300 °C": {"log10_of_the_rate_per_s": {"ωB97M-V": -23.9, "PBE0-D3(BJ)": -21.9, "r²SCAN-D4": -19.4, "ωB97M(2)": -22.8}, "spread_across_methods_in_powers_of_ten": 4.5, "in_ωB97M-V": {"set_by": "the products' parting", "ΔH_kJ_per_mol": 511, "log10_of_the_prefactor_of_exp(−ΔH/RT)_per_s": 22.7}}, "400 °C": {"log10_of_the_rate_per_s": {"ωB97M-V": -16.9, "PBE0-D3(BJ)": -15.3, "r²SCAN-D4": -13.1, "ωB97M(2)": -16.0}, "spread_across_methods_in_powers_of_ten": 3.8, "in_ωB97M-V": {"set_by": "the products' parting", "ΔH_kJ_per_mol": 510, "log10_of_the_prefactor_of_exp(−ΔH/RT)_per_s": 22.6}}}, "species": [{"species": "Y(hmds)3", "name": "tris(bis(trimethylsilyl)amido)yttrium", "formula": "C18H54N3Si6Y", "spin": "singlet", "starts_relaxed": {"by the learned potential": 48, "by DFT, until clearly higher": 1}, "in_PBE0-D3(BJ)": {"bonds_to_the_centre": [{"ligand": "hmds", "count": 3, "distances_Å": {"Y–N": 2.197}, "bond_order": 0.75, "relaxed_force_constant_N_per_m": 177, "ligand's_intrinsic_charge_e": -0.42}], "angles_degrees": {"N–Y–N": [114]}, "centre's_charge_e": {"intrinsic": 1.27, "Bader": 2.15}, "dipole_moment_D": 3.09, "highest_filled_level_eV": -6.51, "orbital_gap_eV": 5.95, "zero_point_energy_kJ_per_mol": 1800.0, "entropy_at_298_K_J_per_mol_K": 1129, "strongest_harmonic_infrared_bands_[cm⁻¹,km/mol]": [[789, 336], [857, 1002], [877, 840], [1019, 1401], [1270, 307]], "atoms_Å": "Y 0.000 0.000 0.000; C 1.080 0.863 -2.553; Si 1.816 -0.892 -2.425; C 1.179 -1.867 -3.891; C 3.670 -0.693 -2.617; N 1.330 -1.498 -0.902; Si 1.936 -2.942 -0.185; C 1.952 -4.379 -1.394; C 3.696 -2.716 0.438; C 0.850 -3.424 1.266; H -0.016 0.902 -2.528; H 1.496 1.567 -1.820; H 1.360 1.276 -3.525; H 1.360 -1.336 -4.829; H 1.680 -2.835 -3.956; H 0.108 -2.058 -3.809; H 4.100 -0.117 -1.794; H 4.167 -1.665 -2.636; H 3.913 -0.182 -3.553; H 0.964 -4.544 -1.828; H 2.256 -5.299 -0.888; H 2.655 -4.210 -2.214; H 4.391 -2.570 -0.391; H 3.782 -1.848 1.095; H 4.028 -3.593 1.000; H -0.156 -3.685 0.930; H 0.766 -2.616 1.997; H 1.263 -4.297 1.777; C -2.976 2.567 -2.313; Si -2.570 1.696 -0.703; C -1.130 2.674 0.077; C -4.042 1.869 0.441; N -2.004 0.095 -0.897; Si -2.821 -1.132 -1.788; C -2.695 -0.836 -3.641; C -4.648 -1.218 -1.360; C -2.060 -2.801 -1.400; H -3.849 2.117 -2.791; H -2.146 2.512 -3.021; H -3.205 3.622 -2.139; H -0.252 2.758 -0.577; H -0.823 2.321 1.070; H -1.465 3.702 0.229; H -4.240 2.918 0.674; H -4.939 1.456 -0.022; H -3.883 1.336 1.380; H -3.247 0.059 -3.936; H -3.107 -1.680 -4.200; H -1.659 -0.701 -3.957; H -5.120 -2.060 -1.873; H -4.798 -1.352 -0.286; H -5.178 -0.312 -1.664; H -0.985 -2.812 -1.592; H -2.221 -3.069 -0.353; H -2.519 -3.580 -2.014; C -0.634 -1.379 4.759; Si -1.261 -0.426 3.266; C -2.486 -1.519 2.359; C -2.176 1.084 3.911; N 0.014 0.018 2.198; Si 1.489 0.731 2.688; C 1.285 2.270 3.738; C 2.660 -0.430 3.574; C 2.359 1.297 1.087; H 0.003 -0.759 5.395; H -1.472 -1.723 5.370; H -0.056 -2.255 4.457; H -2.867 -1.040 1.455; H -2.025 -2.468 2.073; H -3.339 -1.749 3.002; H -1.537 1.683 4.564; H -2.510 1.731 3.097; H -3.057 0.791 4.487; H 0.863 2.023 4.715; H 2.249 2.755 3.910; H 0.619 2.995 3.265; H 3.648 0.022 3.696; H 2.780 -1.368 3.031; H 2.280 -0.673 4.569; H 2.611 0.485 0.393; H 3.315 1.746 1.364; H 1.821 2.091 0.553"}}, {"species": "Y(hmds)2", "name": "bis(bis(trimethylsilyl)amido)yttrium", "formula": "C12H36N2Si4Y", "spin": "doublet", "⟨S²⟩_in_ωB97M-V": 0.751, "starts_relaxed": {"by the learned potential": 48, "by DFT, until clearly higher": 2}, "in_PBE0-D3(BJ)": {"bonds_to_the_centre": [{"ligand": "hmds", "count": 2, "distances_Å": {"Y–N": 2.19}, "bond_order": 0.79, "relaxed_force_constant_N_per_m": 178, "ligand's_intrinsic_charge_e": -0.4}], "angles_degrees": {"N–Y–N": [131]}, "centre's_charge_e": {"intrinsic": 0.8, "Bader": 1.56}, "centre's_intrinsic_spin_population": 0.94, "dipole_moment_D": 3.38, "highest_filled_level_eV": -3.61, "orbital_gap_eV": 2.41, "zero_point_energy_kJ_per_mol": 1197.1, "entropy_at_298_K_J_per_mol_K": 857, "strongest_harmonic_infrared_bands_[cm⁻¹,km/mol]": [[786, 287], [857, 410], [876, 606], [1034, 928], [1269, 298]], "atoms_Å": "Y 0.000 0.000 0.000; C -0.139 -2.343 1.380; Si 0.115 -1.125 2.845; C -1.364 -1.415 3.956; C 1.669 -1.677 3.732; N 0.220 0.425 2.137; Si 0.475 1.876 3.031; C -0.428 3.292 2.194; C -0.181 1.780 4.790; C 2.307 2.266 3.151; H -1.099 -2.227 0.850; H 0.687 -2.375 0.647; H -0.174 -3.350 1.799; H -1.463 -2.476 4.200; H -1.272 -0.866 4.894; H -2.285 -1.089 3.467; H 2.535 -1.616 3.070; H 1.864 -1.034 4.593; H 1.584 -2.703 4.098; H -0.108 3.446 1.162; H -0.261 4.231 2.728; H -1.503 3.097 2.183; H -1.256 1.593 4.810; H 0.311 0.997 5.374; H 0.002 2.729 5.301; H 2.776 2.321 2.167; H 2.821 1.483 3.714; H 2.482 3.216 3.662; C -0.619 4.112 -1.749; Si 0.788 2.893 -1.985; C 1.496 3.199 -3.699; C 2.162 3.254 -0.760; N 0.234 1.276 -1.765; Si -0.330 0.280 -3.031; C -0.837 -1.375 -2.196; C 0.947 -0.212 -4.310; C -1.856 0.926 -3.902; H -1.105 3.990 -0.779; H -1.381 3.959 -2.517; H -0.270 5.146 -1.824; H 0.756 3.040 -4.488; H 2.352 2.552 -3.903; H 1.835 4.235 -3.775; H 2.513 4.284 -0.859; H 1.851 3.117 0.277; H 3.011 2.590 -0.941; H 0.002 -1.945 -1.764; H -1.238 -2.023 -2.980; H -1.653 -1.297 -1.456; H 0.559 -1.001 -4.960; H 1.224 0.633 -4.941; H 1.854 -0.582 -3.828; H -2.657 1.124 -3.187; H -1.632 1.864 -4.416; H -2.226 0.220 -4.650"}}, {"species": "hmds", "name": "bis(trimethylsilyl)aminyl radical", "formula": "C6H18NSi2", "smiles": "C[Si](C)(C)[N][Si](C)(C)C", "spin": "doublet", "⟨S²⟩_in_ωB97M-V": 0.754}], "notes_on_the_results": {"doubts": ["Without the double hybrid the functionals' values of the reaction energy still span 49 kJ/mol, and no CCSD(T) decides between them."]}, "run_times": ["search over shapes, conformers and spins, with the learned potential OrbMol-v2, 3 runs (27 to 82 atoms): 36 to 1,383 s each on 4 vCPUs (AMD EPYC, Intel Xeon).", "PBE0-D3(BJ) relaxations and vibrations, in the DFT code (82 atoms): 86 s on one H200.", "single points in four functionals, with PBE0's charges and bond orders, in the DFT code (82 atoms): 88 s on one H200.", "PBE0-D3(BJ) relaxations and vibrations, in the DFT code (55 atoms): 1,585 s on 32 vCPUs (AMD EPYC).", "single points in four functionals, with PBE0's charges and bond orders, in the DFT code (55 atoms): 625 s on 32 vCPUs (AMD EPYC).", "PBE0-D3(BJ) relaxations and vibrations, in the DFT code (27 atoms): 251 s on 8 vCPUs (AMD EPYC).", "single points in four functionals, with PBE0's charges and bond orders, in the DFT code (27 atoms): 218 s on 8 vCPUs (AMD EPYC).", "PBE0 single points without and with spin–orbit coupling, in the DFT code (82 atoms): 97 s on 32 vCPUs (AMD EPYC).", "PBE0 single points without and with spin–orbit coupling, in the DFT code (55 atoms): 1,114 s on 16 vCPUs (AMD EPYC).", "PBE0 single points without and with spin–orbit coupling, in the DFT code (27 atoms): 136 s on 8 vCPUs (AMD EPYC).", "PBE0-D3(BJ) single points of the two unrelaxed fragments, in the DFT code (55 atoms): 58 s on 32 vCPUs (AMD EPYC)."]}